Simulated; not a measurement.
{"formula": "Pd15AgBi4", "space_group": "P4/mmm", "property": "relaxed structure and formation energy", "method": {"name": "r²SCAN", "program": "dft", "known_error": "On compounds other than oxides and halides in our tests, it missed measured formation enthalpies by 0.06 eV per atom and volumes by 1.6% on average. Its competing phases and elements may have used any of our builds. Put on one zero, their energies agreed within 0.13 meV per atom in nine of ten, but about one magnetic run in fifty ended in another state."}, "notes": ["A learned potential took the relaxation's first steps, and DFT finished it. No distortion of lower symmetry was looked for, except any that an order of spins or orbitals brings, so the crystal may be unstable against one.", "The values with spin–orbit coupling rest on a further run, with no atom moved. All the others leave it out. In our tests on four compounds of Pb, formation energies lay 0.12 eV per atom below measured enthalpies on average without the coupling, and 0.03 below with it.", "The hull is built from a list of measured and predicted phases of these elements, in the same method. Most of those were relaxed by a learned potential and then loosely by DFT, which in a few left the potential's cell as it was.", "In our tests the cohesive energies of 22 transition metals missed by 0.4 eV per atom on average, and a compound carries its elements' errors in proportion.", "Without spin–orbit coupling, which lowers free atoms of Tl, Pb, Bi and Po, the cohesive energy is too high.", "The states at the Fermi level are averaged over about 0.1 eV.", "A label such as Pd1 counts that element's sites, in the structure's order.", "The formation energy is relative to fcc Pd (ferromagnetic in r²SCAN, unlike the real metal; the moments lower that metal by about 10 meV per Pd atom), fcc Ag and rhombohedral Bi.", "Our list of phases has no other structure of this formula, so none was compared."], "structure": {"cell": {"a": 4.081, "c": 20.281}, "sites": [["Pd", "1a", 0, 0, 0], ["Pd", "2e", 0, 0.5, 0.5], ["Pd", "2g", 0, 0, 0.2017], ["Pd", "2g", 0, 0, 0.4005], ["Pd", "4i", 0, 0.5, 0.0953], ["Pd", "4i", 0, 0.5, 0.2985], ["Ag", "1c", 0.5, 0.5, 0], ["Bi", "2h", 0.5, 0.5, 0.1879], ["Bi", "2h", 0.5, 0.5, 0.3967]], "relaxed_in": "r²SCAN", "before_relaxation": {"source": "a calculated one from the Alexandria database", "space_group": "P4/mmm", "cell": {"a": 4.123, "c": 20.428}, "sites": [["Pd", "1a", 0, 0, 0], ["Pd", "2e", 0, 0.5, 0.5], ["Pd", "2g", 0, 0, 0.2011], ["Pd", "2g", 0, 0, 0.4], ["Pd", "4i", 0, 0.5, 0.0955], ["Pd", "4i", 0, 0.5, 0.2981], ["Ag", "1c", 0.5, 0.5, 0], ["Bi", "2h", 0.5, 0.5, 0.1888], ["Bi", "2h", 0.5, 0.5, 0.3971]]}}, "values": {"formation_energy_eV_per_atom": -0.206, "energy_above_hull_meV_per_atom": 6, "cohesive_energy_eV_per_atom": 3.88, "band_gap_eV": 0.0, "states_at_fermi_level_per_eV_per_atom": 0.31, "unenhanced_sommerfeld_coefficient_mJ_per_K2_per_mol_of_atoms": 0.72, "density_g_per_cm3": 12.49, "volume_Å3_per_atom": 16.89, "magnetic_order": "none", "formation_energy_with_spin_orbit_eV_per_atom": -0.159, "band_gap_with_spin_orbit_eV": 0.0, "states_at_fermi_level_with_spin_orbit_per_eV_per_atom": 0.35, "dimensions_of_bonding": 3, "is_polar": false, "nearest_neighbours_Å": {"Pd–Bi": 2.77, "Pd–Ag": 2.81, "Pd–Pd": 2.81}, "neighbours": {"Pd1": "8 Pd at 2.81 Å and 4 Ag at 2.89 Å [cuboctahedron]", "Pd2, Pd3, Pd4 and Pd6": "8 Pd at 2.83 to 2.97 Å and 4 Bi at 2.85 to 3.03 Å [cuboctahedron]", "Pd5": "2 Bi at 2.77 Å, 8 Pd (2 at 2.81, 4 at 2.89 and 2 at 2.97 Å) and 2 Ag at 2.81 Å [cuboctahedron]", "Ag": "12 Pd (8 at 2.81 and 4 at 2.89 Å) [cuboctahedron]", "Bi1 and Bi2": "12 Pd at 2.77 to 3.03 Å [cuboctahedron]"}, "shortest_distances_of_other_pairs_Å": {"Ag–Bi": 3.81}, "lowest_mixture_of_other_formulas": [{"formula": "Pd3Bi", "space_group": "Pmma", "share_of_atoms": 0.5, "formation_energy_eV_per_atom": -0.239, "structure_is_from": "the Materials Project"}, {"formula": "Pd5Bi", "space_group": "C2/m", "share_of_atoms": 0.3, "formation_energy_eV_per_atom": -0.195, "structure_is_from": "Alexandria"}, {"formula": "Pd5Ag2Bi", "space_group": "I4/mmm", "share_of_atoms": 0.2, "formation_energy_eV_per_atom": -0.169, "structure_is_from": "Alexandria"}], "energy_above_that_mixture_meV_per_atom": 6}, "notes_on_the_results": {"notes": ["The relaxed crystal is itself among the listed phases, one from Alexandria.", "No lower state came from starting with parallel spins."]}, "run_times": {"relaxation_and_ground_state": ["The learned potential PET-MAD, first guess at the structure, which DFT may not use (20 atoms): 11 s on 4 vCPUs (AMD EPYC).", "r²SCAN single point, 4 runs (20 atoms): from 27 s to 57 s (both of those: 98 k-points, spin-polarised, light settings) on 4 vCPUs (Intel Xeon), summing to 2.5 min.", "r²SCAN single point (20 atoms, 676 k-points): 18 s on 16 vCPUs (AMD EPYC).", "r²SCAN relaxation (20 atoms, 128 k-points, 5 steps): 21 s on 16 vCPUs (Intel Xeon).", "r²SCAN single point with band energies (20 atoms, 128 k-points, bands at 96 k-points): 17 s on 16 vCPUs (AMD EPYC).", "r²SCAN single point with density of states (20 atoms, 50 k-points, 400-point k-mesh for the density of states): 32 s on 16 vCPUs (AMD EPYC).", "r²SCAN+SOC single point with density of states (20 atoms, 50 k-points, 400-point k-mesh for the density of states): 27 s on 16 vCPUs (AMD EPYC).", "Together these used 41 vCPU-minutes."]}}